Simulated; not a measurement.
{"formula": "Ba10Al3Ge7", "space_group": "P6_3/mcm", "property": "surface energy and work function", "of": {"face": "(1 0 -1 1)", "termination": "AlGe, with Ba at 0.52 Å beneath it as cut"}, "method": {"name": "r²SCAN on a slab", "program": "dft", "known_error": "In our r²SCAN tests on four faces of Fe and Ni, work functions were 0.25 to 1.0 eV too low, and Fe's mean surface energy matched measurement; other magnets' are untested."}, "notes": ["The slab was started in the crystal's magnetic order, and no other was tried at the face.", "The surface stress is rough: in our test on one face of a metal, it went from 0.8 to 1.9 N/m with the mesh and the thickness.", "The cut parts a slightly buckled plane of atoms, and a face that ends in the whole plane can have very different values.", "The cut breaks 14.2 Ba–Ge (3.40 to 3.85 Å), 12.0 Ba–Ba (4.05 to 4.44 Å), 5.5 Ba–Al (3.59 to 3.62 Å) and 1.1 Al–Ge (2.64 Å) bonds per nm², for the two new faces together.", "The slab is bare and stoichiometric. A learned potential (PET-OMat) chose its cut and starting positions, from which r²SCAN relaxed it, with its middle held. A reconstruction may have been missed, and no other thickness was tried."], "caution": "Some of these results are doubtful; see the notes after them.", "values": {"surface_energy_J_per_m2": 0.64, "work_function_eV": 2.56, "tensile_surface_stress_averaged_over_directions_N_per_m": 0.1, "outer_atoms_move_out_from_slab_middle_A": {"Al": -0.83, "Ge": -0.59}}, "structure": {"cell": {"a": 9.805, "c": 16.578}, "sites": [["Ba", "4c", "1/3", "2/3", 0.25], ["Ba", "4d", "1/3", "2/3", 0], ["Ba", "12k", 0.259, 0, 0.1005], ["Al", "6g", 0.7309, 0, 0.25], ["Ge", "2a", 0, 0, 0.25], ["Ge", "12k", 0.3924, 0, 0.6182]], "relaxed_in": "r²SCAN", "starting_structure": "a measured one from the Crystallography Open Database", "slab": {"atoms": 80, "thickness_A": 15.1, "surface_cell": {"a": 9.8, "b": 19.26, "gamma": 75.3}}}, "ground_state": {"method": "r²SCAN", "program": "dft", "energy_above_hull_meV_per_atom": 0, "magnetic_order": "ferromagnetic", "kind_of_order_is_decided_in_this_method": false}, "notes_on_the_results": {"notes": ["Relaxing moves Al atoms by up to 1.0 Å, so the values are of a face that has rearranged, and may no longer end as it was cut.", "Another cut of this face gives 0.68 J/m².", "The remaining notes are on the crystal's structure and ground state.", "The magnetic order is undecided, since a rougher run with opposed spins, which are slight within the atomic spheres, ended near or below parallel spins and wasn't followed up. DFT often gives a metal weak moments that the real one lacks, so this one's may not be real."]}, "run_times": {"this_property": ["The learned potential PET-OMat, first guess at the structure, which DFT may not use (40 atoms): 9 s on 4 vCPUs (AMD EPYC).", "The learned potential PET-OMat, screening and relaxations of candidate slabs, 4 runs: from 51 s (at most 96 atoms, 1 face) to 7.1 min (at most 135 atoms, 6 faces) on 16 vCPUs (AMD EPYC), summing to 12 min.", "r²SCAN relaxation in a fixed cell, 4 runs (spin-polarised, cell with vacuum): from 3.2 min (40 atoms, 16 k-points, 6 steps) to 23 min (80 atoms, 8 k-points, 8 steps) on 16 vCPUs (Intel Xeon), summing to 48 min.", "r²SCAN single point, 7 runs (spin-polarised): from 88 s (40 atoms, 36 k-points, cell with vacuum) to 7.9 min (40 atoms, 162 k-points) on 16 vCPUs, summing to 32 min.", "Together these used 25 vCPU-hours.", "These runs were for 4 cuts of its faces together."]}}